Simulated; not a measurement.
{"formula": "Ni3PtSe8", "space_group": "R-3m", "property": "band gap", "method": {"name": "HSE06, without phonons or spin–orbit coupling, but for the values that name the coupling", "program": "dft", "known_error": "In our tests HSE06 closed several narrow gaps, of up to 0.3 eV, and an optical one of 0.75 eV. A zero can also be false where the real crystal has a lower symmetry."}, "notes": ["The calculation keeps the crystal's symmetry, so it could miss a gap that needs orbitals or charges to order, or atoms to pair."], "caution": "The crystal's structure or ground state is in some doubt; see the notes after the results.", "values": {"band_gap_eV": 0.0, "band_gap_with_spin_orbit_eV": 0.0}, "structure": {"cell": {"a": 7.106, "c": 16.557}, "sites": [["Ni", "9d", 0.5, 0, 0.5], ["Pt", "3b", 0, 0, 0.5], ["Se", "6c", 0, 0, 0.241], ["Se", "18h", 0.1606, 0.8394, 0.0895]], "relaxed_in": "r²SCAN+rVV10", "starting_structure": "a calculated one from the Alexandria database"}, "ground_state": {"method": "r²SCAN+rVV10", "program": "dft", "energy_above_hull_meV_per_atom": 37, "band_gap_eV": 0.0, "band_gap_with_spin_orbit_eV": 0.0, "magnetic_order": "none"}, "notes_on_the_results": {"notes": ["When HSE06 is made self-consistent with spin–orbit coupling, there is still no gap.", "The remaining notes are on the crystal's structure and ground state.", "The crystal's relaxation moved far from the starting structure.", "The crystal's relaxation began in space group C2/m with 12 atoms in the primitive cell, and ended within 0.03 Å of the higher symmetry of space group R-3m."]}, "run_times": {"this_property": ["HSE06 single point with band energies (12 atoms, 4×4×4 k-mesh, bands at 1 k-point): 41 s on 16 vCPUs (AMD EPYC).", "HSE06 single point (12 atoms, 4×4×4 k-mesh): 24 s on 16 vCPUs (AMD EPYC).", "r²SCAN+SOC single point with band energies (12 atoms, 5×5×5 k-mesh, with a search for the band edges over many further k-points): 1.8 min on 16 vCPUs (Intel Xeon).", "HSE06+SOC single point with band energies (12 atoms, 4×4×4 k-mesh, bands at 1 k-point): 7.9 min on 32 vCPUs (Intel Xeon).", "r²SCAN single point (12 atoms, 48 k-points): 15 s on 4 vCPUs (Intel Xeon).", "r²SCAN single point (12 atoms, 7×7×7 k-mesh): 14 s on 16 vCPUs (Intel Xeon).", "r²SCAN single point with band energies (12 atoms, 192 k-points, bands at 271 k-points): 24 s on 16 vCPUs (Intel Xeon).", "Together these used 5.2 vCPU-hours."]}}